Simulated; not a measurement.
{"formula": "SrLaMnO4", "space_group": "I4mm", "property": "optical response and colour of a metal", "method": {"name": "r²SCAN+U (U = 1.7 eV on Mn)", "program": "dft", "known_error": "In our tests on 21 metals, its reflectance near 633 nm missed the measured one by 4 percentage points in the median, but by 19 to 28 in copper, TiN and AuAl₂, and in an earlier test by 38 in VN."}, "notes": ["The spectrum is that of independent particles, without local fields or spin–orbit coupling. The free electrons' damping isn't calculated, but taken as 0.1 eV. The transitions between bands are smeared by 0.1 eV, and their lifetimes, which would smooth peaks and dips, are left out.", "A reflectance is a flat surface's at normal incidence, and the colour is that of its mirror reflection in daylight. They and ε are means over polarisations. The film is free-standing and has that mean ε, and the sunlight is AM1.5G. The sphere is far smaller than the wavelength, and a value for a range is a mean over photon energy. The dip is the lowest clear local minimum from 390 to 750 nm, and its place is only rough.", "These are the figures of the magnetic order that is given, and can change much with that order. The plasma energy and colour can be far off if the moments are false. r²SCAN+U misplaces the f levels of La, so the transitions from or to them are unreliable.", "The lowest plasmon is taken as the first energy at which ε₁ rises through zero with an ε₂ under 2, or under 5 if that zero is sharp. The strongest peak of energy loss can lie far higher. Over 8 eV ε₁ often grazes zero, so the plasmon can be many eV wide, and another zero could have counted. Its energy hasn't been tested against measurement.", "The remaining notes are on the crystal's structure and ground state.", "r²SCAN+U can choose the wrong magnetic order, or give one to a crystal that really has none."], "caution": "The crystal's structure or ground state is in some doubt; see the notes after the results.", "values": {"unscreened_plasma_energy_of_free_electrons_eV": 1.77, "least_unscreened_plasma_energy_over_polarisations_eV": 0.41, "polarisation_of_plasmon_and_onset": "across c", "lowest_plasmon_eV": 12.13, "interband_onset_eV": 0.42, "reflectance_percent": {"450 nm": 11, "550 nm": 7, "633 nm": 23, "650 nm": 22}, "permittivity_at_633_nm": {"ε1": 2.9, "ε2": 4.0}, "dip_in_reflectance": {"wavelength_nm": 540, "reflectance_percent": 6}, "interband_ε2": {"0.5 eV": 1.3, "0.75 eV": 2.3, "1 eV": 2.5, "1.25 eV": 2.3, "1.5 eV": 2.1, "2 eV": 3.6, "3 eV": 0.49, "5 eV": 1.6}, "colour_CIELAB": {"L*": 41, "a*": 26, "b*": 4, "C*": 27}, "sunlight_absorbed_by_an_opaque_piece_percent": 82, "daylight_through_a_10_nm_film_percent": 86, "width_of_hyperbolic_range_eV": 0.27, "absorption_of_a_small_sphere_in_water_um2_per_um3": {"400 to 700 nm": 7.1, "700 to 1350 nm": 7.1}, "mean_interband_ε2_from_800_to_2500_nm": 2.3}, "structure": {"cell": {"a": 3.847, "c": 12.774}, "sites": [["Sr", "2a", 0, 0, 0], ["La", "2a", 0, 0, 0.2856], ["Mn", "2a", 0, 0, 0.639], ["O", "2a", 0, 0, 0.4682], ["O", "2a", 0, 0, 0.8093], ["O", "4b", 0, 0.5, 0.1469]], "relaxed_in": "r²SCAN+U (U = 1.7 eV on Mn)", "starting_structure": "a calculated one from the Alexandria database"}, "ground_state": {"method": "r²SCAN+U", "program": "dft", "energy_above_hull_meV_per_atom": 1, "magnetic_order": "ferromagnetic", "kind_of_order_is_decided_in_this_method": false}, "notes_on_the_results": {"notes": ["The free electrons' plasma energy is 1.77 eV (2.1 across c and 0.4 along c). The plasmon is given for light polarised across c, where the crystal conducts best. That polarisation's ε₁ first rises through zero at 0.78 eV, but with an ε₂ of 4.6 that is too damped to count as a plasmon. With such a loss a zero counts only if its width is under a fifth of its energy, and this one's width is 0.73 eV. The lowest zero that is sharp, or has little loss, is the plasmon at 12.13 eV.", "Up to 8 eV, the mean ε₂ of the transitions between bands has local peaks of 3.9 at 1.9 eV, 1.6 at 3.6 eV and 5.4 at 7.0 eV. For light polarised across c, the ε₂ of the transitions between bands first reaches 1 at 0.42 eV. A clear window, in which it stays under 1 just above the plasmon, is looked for only where the plasmon lies under 5 eV.", "At 633 nm, depending on the polarisation, it reflects 25% across c and 19% along c, a contrast of 6 points.", "Between 0.5 and 5 eV, a small sphere of it in water absorbs with its most prominent peak at 2.08 eV, where its cross-section for each volume is 22 μm² per μm³ and ε is 0.01 + 2.8i for the polarisation that absorbs most. The sphere's plasmon needs ε₁ near −3.5 and a small ε₂.", "From 0.3 eV, the lowest energy that is looked at, to 0.57 eV the crystal is hyperbolic: ε₁ is negative for one polarisation and positive for another, and in both larger in size than ε₂. The loss matters least at 0.35 eV, where ε is −26 + 10i across c and 3.9 + 0.37i along c. Its upper end is set by the negative ε₁, and just beyond it ε is −4.6 + 4.9i across c.", "The remaining notes are on the crystal's structure and ground state.", "The magnetic order is undecided, since the lowest states are too close to rank with confidence.", "The Mn ions lie on a symmetry axis and, by a rough count from the net moment, may have their d level partly filled, and no run started from a Jahn–Teller distortion that alternates from ion to ion. So r²SCAN+U could have missed a gap that needs such a distortion, or an order of the orbitals or charges.", "The crystal comes out as a metal with its U, which suits insulators: a U favours moments, and an order of charges or orbitals that would open a gap can be missed."]}, "run_times": {"this_property": ["r²SCAN+U single point with independent-particle optics (7 atoms, 1,024 k-points, 512-point k-mesh for the optics, 86 bands, k·p interpolation between the k-points, spin-polarised): 92 s on 4 vCPUs (AMD EPYC)."]}}